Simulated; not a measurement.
{"formula": "SrCa2PbBr8", "space_group": "P2/m", "property": "relaxed structure and formation energy", "method": {"name": "r²SCAN+rVV10", "program": "dft"}, "notes": ["A learned potential took the relaxation's first steps, and DFT finished it. No distortion of lower symmetry was looked for, except any that an order of spins or orbitals brings, so the crystal may be unstable against one.", "The values with spin–orbit coupling rest on a further run, with no atom moved. All the others leave it out. In our tests on four compounds of Pb, formation energies lay 0.12 eV per atom below measured enthalpies on average without the coupling, and 0.03 below with it.", "The hull is built from a list of measured and predicted phases of these elements, in the same method. Most of those were relaxed by a learned potential and then loosely by DFT, which in a few left the potential's cell as it was.", "Without spin–orbit coupling, which lowers free atoms of Tl, Pb, Bi and Po, the cohesive energy is too high.", "A label such as Br1 counts that element's sites, in the structure's order.", "Our list of phases has no other structure of this formula, so none was compared.", "Without spin–orbit coupling, the gap in r²SCAN+rVV10 of a halide of Tl or Pb is typically about 10% too narrow.", "With spin–orbit coupling a gap in r²SCAN+rVV10 is usually too narrow, so it needn't be nearer the real one than the gap without."], "values": {"formation_energy_eV_per_atom": -1.987, "energy_above_hull_meV_per_atom": 32, "cohesive_energy_eV_per_atom": 3.76, "band_gap_eV": 4.18, "gap_is_direct": false, "least_direct_gap_eV": 4.19, "density_g_per_cm3": 4.09, "volume_Å3_per_atom": 34.32, "magnetic_order": "none", "formation_energy_with_spin_orbit_eV_per_atom": -1.96, "band_gap_with_spin_orbit_eV": 3.34, "least_direct_gap_with_spin_orbit_eV": 3.41, "dimensions_of_bonding": 3, "is_polar": false, "nearest_neighbours_Å": {"Ca–Br": 2.88, "Pb–Br": 3.0, "Sr–Br": 3.01}, "neighbours": {"Sr": "6 Br (4 at 3.01 and 2 at 3.04 Å) [SrBr₆ octahedron, angles 86 to 94°]", "Ca": "6 Br (2 at 2.88, 2 at 2.90 and 2 at 2.91 Å) [CaBr₆ octahedron, angles 81 to 99°]", "Pb": "6 Br (4 at 3.00 and 2 at 3.03 Å) [PbBr₆ octahedron, angles 86 to 94°]", "Br1": "2 Ca at 2.91 Å and 1 Sr at 3.04 Å", "Br2": "2 Ca at 2.90 Å and 1 Pb at 3.03 Å", "Br3": "1 Ca at 2.88 Å, 1 Pb at 3.00 Å and 1 Sr at 3.01 Å"}, "lowest_mixture_of_other_formulas": [{"formula": "CaBr2", "space_group": "R-3m", "share_of_atoms": 0.5, "formation_energy_eV_per_atom": -2.298, "structure_is_from": "Alexandria"}, {"formula": "PbBr2", "space_group": "Pnma", "share_of_atoms": 0.25, "formation_energy_eV_per_atom": -1.055, "structure_is_from": "the Materials Project"}, {"formula": "SrBr2", "space_group": "P4/n", "share_of_atoms": 0.25, "formation_energy_eV_per_atom": -2.424, "structure_is_from": "the Materials Project"}], "energy_above_that_mixture_meV_per_atom": 32}, "structure": {"cell": {"a": 6.648, "b": 8.827, "c": 7.019, "beta": 89.93}, "sites": [["Sr", "1a", 0, 0, 0], ["Ca", "2l", 0.5, 0.2506, 0.5], ["Pb", "1b", 0, 0.5, 0], ["Br", "2m", 0.2618, 0, 0.3551], ["Br", "2n", 0.2593, 0.5, 0.3555], ["Br", "4o", 0.2587, 0.2507, 0.8418]], "relaxed_in": "r²SCAN+rVV10", "before_relaxation": {"source": "a calculated one from the Alexandria database", "space_group": "P2/m", "cell": {"a": 6.82, "b": 9.013, "c": 7.118, "beta": 90.03}, "sites": [["Sr", "1a", 0, 0, 0], ["Ca", "2l", 0.5, 0.2503, 0.5], ["Pb", "1b", 0, 0.5, 0], ["Br", "2m", 0.2764, 0, 0.3442], ["Br", "2n", 0.2741, 0.5, 0.3448], ["Br", "4o", 0.2436, 0.2506, 0.831]]}}, "notes_on_the_results": {"notes": ["Through its 6 Br, Sr shares edges with 2 Pb, and corners with 8 Ca. Through its 6 Br, Ca shares edges with 2 Ca, and corners with 4 Sr and 4 Pb. Through its 6 Br, Pb shares edges with 2 Sr, and corners with 8 Ca.", "The formation energy is relative to fcc Sr (ferromagnetic in r²SCAN+rVV10, unlike the real metal; the moments lower that metal by about 8 meV per Sr atom), fcc Ca, fcc Pb and solid Br₂.", "The CaBr₂ in the mixture lies 7 meV per atom below a measured form, which is in space group Pnnm (COD 4031227).", "No moments survive from a start with parallel spins.", "The band gap is indirect, from the zone-boundary point k = (0.5, 0.5, 0) to the zone-boundary point k = (0, 0, 0.5). The least direct gap lies at the zone-boundary point k = (0.5, 0.5, 0). Here k is in the reciprocal axes of the conventional cell."], "on_the_method": {"known_error": "On compounds with a large volume per atom in our tests, it missed measured formation enthalpies by 0.06 eV per atom and volumes by 1.7% on average. Its competing phases and elements may have used any of our builds. Put on one zero, their energies agreed within 0.13 meV per atom in nine of ten, but about one magnetic run in fifty ended in another state."}}, "run_times": {"relaxation_and_ground_state": ["The learned potential PET-MAD, first guess at the structure, which DFT may not use (12 atoms): 12 s on 4 vCPUs (AMD EPYC).", "r²SCAN+rVV10 single point, 2 runs (12 atoms): 9 s (16 k-points) and 21 s (24 k-points, spin-polarised) on 4 vCPUs (Intel Xeon).", "r²SCAN+rVV10 single point (12 atoms, 96 k-points): 7 s on 16 vCPUs (Intel Xeon).", "r²SCAN+rVV10 relaxation (12 atoms, 24 k-points, 6 steps): 15 s on 16 vCPUs (Intel Xeon).", "r²SCAN+rVV10 single point with band energies, 2 runs (12 atoms, 24 k-points): 7 s (bands at 31 k-points) and 12 s (bands at 69 k-points) on 16 vCPUs (Intel Xeon).", "r²SCAN+rVV10+SOC single point with band energies, 2 runs (12 atoms, 16 k-points): 14 s (bands at 11 k-points) and 23 s (with a search for the band edges over many further k-points) on 16 vCPUs (Intel Xeon).", "Together these used 24 vCPU-minutes."]}}